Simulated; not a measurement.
{"formula": "Y2CoRu3", "space_group": "R-3m", "property": "plasma frequency and Fermi velocity", "method": {"name": "r²SCAN", "program": "The DFT code and BoltzTraP2 26.3.1", "known_error": "In our tests on 28 metals, its plasma frequencies missed the measured ones by 13% in the median and were mostly too high, most of all in the magnets Fe and FeSn, at 1.7 and 2.6 times the measured."}, "notes": ["BoltzTraP2 interpolated the bands from 580 irreducible k-points. The sums over the Fermi surface are at 300 K, without spin–orbit coupling. The plasma frequency is Drude's, unscreened. All electrons are taken to have one mean free path λ, which isn't calculated. Correlations that make electrons heavier are left out.", "These are the figures of the magnetic order that is given, and can change much with that order.", "The remaining notes are on the crystal's structure and ground state.", "r²SCAN puts the magnetic metals Cr, Fe and Co too low in energy beside many of their compounds, so one that has been made can seem unstable, most of all where that element is among its competing phases.", "r²SCAN can give a metal moments that are too large, or that the real one lacks, and can choose the wrong order."], "structure": {"cell": {"a": 5.273, "c": 12.816}, "sites": [["Y", "6c", 0, 0, 0.3756], ["Co", "3a", 0, 0, 0], ["Ru", "9d", 0.5, 0, 0.5]], "relaxed_in": "r²SCAN", "starting_structure": "a calculated one from the Materials Project"}, "values": {"plasma_frequency_eV": 3.78, "rms_fermi_velocity_1e5_m_per_s": 3.76, "resistivity_times_mean_free_path_1e-16_ohm_m2": 14.6, "lowest_plasma_frequency_eV": 2.48, "highest_plasma_frequency_eV": 4.28, "resistivity_times_mean_free_path_along_best_axis_1e-16_ohm_m2": 11.8, "resistivity_times_mean_free_path_along_worst_axis_1e-16_ohm_m2": 27.9, "spin_polarisation_of_current_percent": 3}, "ground_state": {"method": "r²SCAN", "program": "dft", "energy_above_hull_meV_per_atom": 12, "magnetic_order": "ferromagnetic"}, "notes_on_the_results": {"notes": ["The plasma frequency is 4.28 eV in the ab plane and 2.48 along c, with a root mean square of 3.78.", "The resistivity times λ is 11.8 × 10⁻¹⁶ Ω m² in the ab plane and 27.9 along c, with a harmonic mean of 14.6.", "The mean plasma frequency is 2.72 eV for the majority spin and 2.63 eV for the minority spin, which add in squares. In these sums the two spins have 0.24 and 0.43 states per eV and atom, with root-mean-square velocities of 4.53 and 3.25 × 10⁵ m/s. With one relaxation time, the current's spin polarisation is 3%, in favour of the majority spin."]}, "run_times": {"this_property": ["r²SCAN single point with band energies, 5 runs (6 atoms, 1,024 k-points, spin-polarised): from 11 s (bands at 85 k-points) to 21 s (bands at 320 k-points) on 16 vCPUs (AMD EPYC), summing to 86 s.", "BoltzTraP2, band interpolation and Boltzmann transport, 3 runs (6 atoms): from 11 s (18 bands, 85 irreducible k-points) to 19 s (19 bands, 580 irreducible k-points) on 4 vCPUs (AMD EPYC), summing to 46 s.", "Together these used 26 vCPU-minutes."]}}